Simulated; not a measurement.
{"reaction": "WCl5(NMe2) → WCl4(NMe2) + Cl", "what": "Loss of Cl from pentachloro(dimethylamido)tungsten as a radical, in the gas", "ligands": {"NMe2": "dimethylamido"}, "about": "Each species is calculated as one uncharged molecule in vacuum, in its lowest form found, whatever its form in a real solid, liquid or vapour. Molecules are chosen to fill series, and some have never been made.", "series": ["Loss of Cl from WCl5Z as a radical, in the gas", "Loss of Cl from WClₙ(NMe2)₆₋ₙ as a radical, in the gas"], "method": {"program": "The DFT code, in Gaussian basis sets, with all electrons and scalar relativity (X2C).", "structures": "Shapes, conformers and spins were searched with the learned potential OrbMol-v2. The lowest few of each spin were then relaxed in PBE0-D3(BJ), which also gave the harmonic vibrations. That used x2c-TZVPPall on C and H, and the energies' basis on other atoms.", "energies": "Single points on those structures, each with a search for lower electronic states, in x2c-TZVPPall (quadruple zeta from K on) with added diffuse functions, and with no counterpoise correction. Open shells are unrestricted, and so is a singlet where that lowers it. Each species has the spin that is lowest in ωB97M-V, which is the main method. ωB97M(2) is a double hybrid. Its second-order term can fail badly for a partly filled d shell, above all in the first row.", "CCSD(T)": "On restricted Hartree–Fock orbitals, in x2c-TZVPPall, plus MP2's change on going to x2c-QZVPPall with added diffuse functions. Hf to Hg instead have cc-pwCVTZ-PP and cc-pwCVQZ-PP, with core potentials. The valence is correlated, with any shells just under it, and the rest is frozen. It isn't extrapolated to a complete basis.", "thermal_terms": "An ideal gas at 1 bar, of rigid rotors with PBE0-D3(BJ)'s unscaled harmonic vibrations. The entropy of modes under about 100 cm⁻¹ is damped by Grimme's formula. Only one conformer counts, so entropies and free energies of floppy molecules are rough. All the methods share these terms, and the spin–orbit shift.", "charges_and_bond_orders": "Intrinsic charges and spin populations come from the DFT code's own form of intrinsic atomic orbitals, and bond orders are Wiberg–Mayer indices in similar orbitals.", "spin_orbit_coupling": "Its shift is that of self-consistent two-component PBE0, in a triple-zeta basis with spin–orbit core potentials on heavy atoms. A light degenerate radical has its first-order lowering instead, and a free F, Cl or Br atom has its hydride's shift plus that lowering (an atom's from the DFT code's built-in PBE atom)."}, "check_against_measurements": "On 30 measured transition metals' bond enthalpies (nearly all to F, Cl or methyl, and none of them to Zr or Hf), ωB97M-V is off by a mean of 18 kJ/mol (4.8%), and passes the marks that were set beforehand. Its changes between like molecules are 23% off, and 47 of the 49 clear ones have the right sign. The other methods' mean errors are PBE0-D3(BJ) 3.7%, r²SCAN-D4 6.2%, ωB97M(2) 5.3%, CCSD(T) 3.8% on 25. CCSD(T)'s leaves out 1 case with a free Cu atom or opposed spins, withheld by a rule made after this check showed that such values can be far off.", "check_of_the_search": "Of 139 random reactions that were searched again, with 2.5 times the effort and other random starts, 0 of 263 species and 2 of 32 saddles came out over 4 kJ/mol lower. The largest fall in a barrier was 41 kJ/mol (13%). The reaction enthalpies moved by a mean of 0.1 kJ/mol (0.04%). That leaves out 1 whose repeat hadn't ended.", "products_less_reactants": {"enthalpy_at_298_K_kJ_per_mol": {"ωB97M-V": 197.2, "PBE0-D3(BJ)": 221.6, "r²SCAN-D4": 247.4, "ωB97M(2)": 223.3, "CCSD(T)": 215.8}, "agreement": "The 5 values agree on its sign. They span 50 kJ/mol, or 25% of ωB97M-V's.", "its_parts_kJ_per_mol": {"ωB97M-V electronic energy": 208.1, "spin–orbit shift": -9.3, "PBE0-D3(BJ) zero-point energy": -4.1, "heating to 298 K": 2.5}, "PBE0-D3(BJ)_entropy_at_298_K_J_per_mol_K": 145, "ωB97M-V_Gibbs_energy_at_1_bar_kJ_per_mol": {"298 K": 154, "500 K": 125, "700 K": 96}, "D3(BJ)_dispersion's_part_of_PBE0's_value_kJ_per_mol": 13.7}, "the_broken_bond_in_PBE0-D3(BJ)": {"ligand": "Cl", "distances_Å": {"W–Cl": 2.319}, "bond_order": 0.84, "relaxed_force_constant_N_per_m": 208, "ligand's_intrinsic_charge_e": -0.32, "ligand's_Bader_charge_e": -0.51, "electronic_energy_to_part_the_unrelaxed_fragments_kJ_per_mol": 289, "their_relaxation_afterwards_kJ_per_mol": {"the rest": -57, "the ligand": 0}}, "ceilings_on_the_rate": {"method": "A rough ceiling, as no path was searched: the equilibrium constant, times the rate at which the two products would rejoin if every collision of hard spheres 5 Å across did so, and at most kT/h. A barrier to rejoining, a change of spin or the need to line up makes the real rate lower, perhaps by powers of ten. It's the forward rate alone, in the high-pressure limit, so a small molecule at a reactor's pressure can be far slower, and a surface far faster. The rates aren't checked against measurements, and an error of 10 kJ/mol changes one 8-fold at 300 °C. The methods share their entropies, whose error can be tenfold too, and isn't in the spread.", "200 °C": {"log10_of_the_rate_per_s": {"ωB97M-V": -4.4, "PBE0-D3(BJ)": -7.1, "r²SCAN-D4": -9.9, "ωB97M(2)": -7.3, "CCSD(T)": -6.4}, "spread_across_methods_in_powers_of_ten": 5.5, "in_ωB97M-V": {"set_by": "the products' parting", "ΔH_kJ_per_mol": 197, "log10_of_the_prefactor_of_exp(−ΔH/RT)_per_s": 17.4}}, "300 °C": {"log10_of_the_rate_per_s": {"ωB97M-V": -0.6, "PBE0-D3(BJ)": -2.8, "r²SCAN-D4": -5.2, "ωB97M(2)": -3.0, "CCSD(T)": -2.3}, "spread_across_methods_in_powers_of_ten": 4.6, "in_ωB97M-V": {"set_by": "the products' parting", "ΔH_kJ_per_mol": 197, "log10_of_the_prefactor_of_exp(−ΔH/RT)_per_s": 17.3}}, "400 °C": {"log10_of_the_rate_per_s": {"ωB97M-V": 2.0, "PBE0-D3(BJ)": 0.1, "r²SCAN-D4": -1.9, "ωB97M(2)": 0.0, "CCSD(T)": 0.6}, "spread_across_methods_in_powers_of_ten": 3.9, "in_ωB97M-V": {"set_by": "the products' parting", "ΔH_kJ_per_mol": 197, "log10_of_the_prefactor_of_exp(−ΔH/RT)_per_s": 17.3}}}, "species": [{"species": "WCl5(NMe2)", "name": "pentachloro(dimethylamido)tungsten", "formula": "C2H6Cl5NW", "spin": "singlet", "starts_relaxed": {"by the learned potential": 24, "by DFT, until clearly higher": 1}, "in_PBE0-D3(BJ)": {"bonds_to_the_centre": [{"ligand": "Cl", "count": 1, "distances_Å": {"W–Cl": 2.319}, "bond_order": 0.84, "relaxed_force_constant_N_per_m": 208, "ligand's_intrinsic_charge_e": -0.32}, {"ligand": "Cl", "count": 4, "distances_Å": {"W–Cl": 2.304}, "bond_order": 0.87, "relaxed_force_constant_N_per_m": 199, "ligand's_intrinsic_charge_e": -0.29}, {"ligand": "NMe2", "count": 1, "distances_Å": {"W–N": 1.934}, "bond_order": 1.12, "relaxed_force_constant_N_per_m": 377, "ligand's_intrinsic_charge_e": 0.06}], "angles_degrees": {"Cl–W–Cl": [89, 90, 91, 178, 179], "Cl–W–N": [89, 90, 91, 179]}, "centre's_charge_e": {"intrinsic": 1.4, "Bader": 2.62}, "dipole_moment_D": 5.37, "highest_filled_level_eV": -8.01, "orbital_gap_eV": 3.46, "zero_point_energy_kJ_per_mol": 233.6, "entropy_at_298_K_J_per_mol_K": 497, "strongest_harmonic_infrared_bands_[cm⁻¹,km/mol]": [[329, 29], [358, 364], [581, 26], [990, 70], [3032, 28]], "atoms_Å": "W 0.000 0.000 0.000; Cl -1.875 0.178 -1.353; Cl -1.328 -0.860 1.675; Cl -0.366 2.116 0.827; Cl 0.397 -2.119 -0.807; Cl 1.277 0.865 -1.711; C 2.816 -0.761 0.691; N 1.567 -0.164 1.121; C 1.630 0.261 2.505; H 2.942 -0.668 -0.384; H 3.651 -0.276 1.200; H 2.813 -1.826 0.949; H 2.090 -0.528 3.106; H 0.643 0.482 2.897; H 2.251 1.161 2.575"}}, {"species": "WCl4(NMe2)", "name": "tetrachloro(dimethylamido)tungsten", "formula": "C2H6Cl4NW", "spin": "doublet", "⟨S²⟩_in_ωB97M-V": 0.759, "starts_relaxed": {"by the learned potential": 24, "by DFT, until clearly higher": 1}, "in_PBE0-D3(BJ)": {"bonds_to_the_centre": [{"ligand": "Cl", "count": 4, "distances_Å": {"W–Cl": 2.303}, "bond_order": 0.85, "relaxed_force_constant_N_per_m": 163, "ligand's_intrinsic_charge_e": -0.35}, {"ligand": "NMe2", "count": 1, "distances_Å": {"W–N": 1.865}, "bond_order": 1.34, "relaxed_force_constant_N_per_m": 510, "ligand's_intrinsic_charge_e": 0.09}], "angles_degrees": {"Cl–W–Cl": [88, 89, 159, 161], "Cl–W–N": [99, 100]}, "centre's_charge_e": {"intrinsic": 1.31, "Bader": 2.33}, "centre's_intrinsic_spin_population": 0.91, "dipole_moment_D": 4.39, "highest_filled_level_eV": -6.42, "orbital_gap_eV": 2.47, "zero_point_energy_kJ_per_mol": 229.5, "entropy_at_298_K_J_per_mol_K": 477, "strongest_harmonic_infrared_bands_[cm⁻¹,km/mol]": [[363, 260], [389, 58], [1000, 61], [1189, 16], [3037, 49]], "atoms_Å": "W 0.000 0.000 0.000; Cl 0.633 -0.926 -2.011; Cl 0.178 0.856 2.130; Cl 0.671 2.060 -0.790; Cl 0.074 -2.123 0.897; C -2.429 0.684 -1.485; N -1.839 0.153 -0.269; C -2.829 -0.249 0.715; H -3.042 1.557 -1.243; H -1.658 0.974 -2.192; H -3.066 -0.079 -1.943; H -3.447 0.613 0.981; H -3.470 -1.027 0.291; H -2.348 -0.632 1.610"}}, {"species": "Cl", "name": "chlorine atom", "formula": "Cl", "smiles": "[Cl]", "spin": "doublet", "⟨S²⟩_in_ωB97M-V": 0.752}], "run_times": ["search over shapes, conformers and spins, with the learned potential OrbMol-v2, 2 runs (14 to 15 atoms): 61 to 65 s each on 4 vCPUs (Intel Xeon).", "PBE0-D3(BJ) relaxations and vibrations, in the DFT code, 2 runs (14 to 15 atoms): 780 to 1,515 s each on 8 vCPUs (AMD EPYC).", "single points in four functionals, with PBE0's charges and bond orders, in the DFT code, 2 runs (14 to 15 atoms): 318 to 436 s each on 8 vCPUs (AMD EPYC).", "PBE0-D3(BJ) relaxations and vibrations, in the DFT code (1 atoms): 5 s on 4 vCPUs (Intel Xeon).", "single points in four functionals, with PBE0's charges and bond orders, in the DFT code (1 atoms): 7 s on 4 vCPUs (Intel Xeon).", "PBE0 single points without and with spin–orbit coupling, in the DFT code, 2 runs (14 to 15 atoms): 43 to 143 s each on 8 vCPUs (AMD EPYC).", "CCSD(T) in a triple-zeta basis, and MP2 in a quadruple-zeta one, in the DFT code (15 atoms): 744 s on 32 vCPUs (AMD EPYC).", "CCSD(T) in a triple-zeta basis, and MP2 in a quadruple-zeta one, in the DFT code (14 atoms): 95 s on one H200.", "PBE0 single points without and with spin–orbit coupling, in the DFT code (2 atoms): 3 s on 4 vCPUs (AMD EPYC).", "CCSD(T) in a triple-zeta basis, and MP2 in a quadruple-zeta one, in the DFT code (1 atoms): 4 s on 4 vCPUs (AMD EPYC).", "PBE0-D3(BJ) single points of the two unrelaxed fragments, in the DFT code (14 atoms): 35 s on 8 vCPUs (AMD EPYC)."]}